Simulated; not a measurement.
{"formula": "Tl3La2AcTe6", "space_group": "C2/m", "property": "spin–orbit splittings at the band edges", "method": {"name": "r²SCAN with spin–orbit coupling", "program": "dft", "known_error": "In our tests on 11 semiconductors with no atom heavier than tellurium, r²SCAN's split-off energies were typically 5% under the measured ones (in Carrier and Wei, arXiv:cond-mat/0403409), while its gaps are usually too narrow, and its spin splittings have had only one test against measurement (Sakano et al., arXiv:1205.3005)."}, "notes": ["The bands, and so the gap, were made self-consistent with spin–orbit coupling, with no atom moved.", "The crystal has an inversion, which with time reversal keeps every level twofold, so no band's spins are split.", "Coordinates of k are in the reciprocal axes of the conventional cell.", "The remaining notes are on the crystal's structure and ground state.", "The gap in r²SCAN+rVV10 is typically 20 to 30% too narrow, by our tests."], "structure": {"cell": {"a": 8.113, "b": 14.047, "c": 8.474, "beta": 108.6}, "sites": [["Tl", "2a", 0, 0, 0], ["Tl", "4g", 0, 0.3353, 0], ["La", "4h", 0, 0.167, 0.5], ["Ac", "2d", 0, 0.5, 0.5], ["Te", "4i", 0.2343, 0, 0.7264], ["Te", "8j", 0.2467, 0.3296, 0.7286]], "relaxed_in": "r²SCAN+rVV10", "starting_structure": "a calculated one from the Alexandria database"}, "values": {"r²SCAN_gap_without_the_coupling_eV": 1.33, "r²SCAN_gap_with_the_coupling_eV": 1.25, "valence_top_at": "zone-boundary point k = (0, 0, 0.5)", "conduction_bottom_at": "zone-boundary point k = (0.5, 0.5, −0.5)", "valence_spin_splitting_meV": 0, "valence_spin_splitting_coefficient_α_eV_Å": 0, "conduction_spin_splitting_meV": 0, "conduction_spin_splitting_coefficient_α_eV_Å": 0}, "ground_state": {"method": "r²SCAN+rVV10", "program": "dft", "energy_above_hull_meV_per_atom": 10, "magnetic_order": "none"}, "notes_on_the_results": {"notes": ["Without the coupling, the valence edge at the zone-boundary point k = (0, 0, 0.5) has three levels within 899 meV. With it, the second pair of levels there lies 732 meV lower than the first, and the third 1.37 eV lower. The closest fit to one threefold level has a split-off energy of 781 meV. That doesn't count as a value, since levels so far apart may be unrelated, and fit by chance.", "Without the coupling, the conduction edge isn't a threefold level that lies clear of the other bands, so it gets no split-off energy."]}, "run_times": {"this_property": ["r²SCAN single point, 2 runs (12 atoms): 32 s (3×3×3 k-mesh) and 40 s (100 k-points) on 4 vCPUs.", "r²SCAN single point with band energies, 2 runs (12 atoms, 3×3×3 k-mesh): 11 s (bands at 75 k-points) and 14 s (bands at 56 k-points) on 16 vCPUs (AMD EPYC).", "r²SCAN single point with band energies (12 atoms, 3×3×3 k-mesh, bands at 17 k-points): 55 s on 4 vCPUs (Intel Xeon).", "r²SCAN+SOC single point with band energies (12 atoms, 3×3×3 k-mesh, with a search for the band edges over many further k-points): 19 min on 16 vCPUs (Intel Xeon).", "Together these used 5.2 vCPU-hours."]}}